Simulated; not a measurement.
{"step": "(CH3)3CNH2* → CH3C(CH2)(CH3)NH2* + H*", "covered_by": "PF3*, 4 in the cell, or 3.6 a nm²", "face": "Mo(110)", "about": "Part of a network of reactions for the thermal atomic layer deposition of Mo on itself. The slab was cut from the crystal at rev-vdW-DF2's lattice (a = 3.149 Å), and is 6.7 Å thick, with its lowest 50% of atoms held. In rev-vdW-DF2's tests of this slab with Cl, CO and an adatom, a finer k-mesh than the energies' moved an energy of adsorption by up to 0.03 eV (1.5%), a wider cell (where the site was the same) by 0.02 eV (0.8%), and more held layers by 0.02 eV (0.9%), where the percentages are of those energies' mean size. ", "method": "Plane-wave PAW DFT in our DFT code. rev-vdW-DF2 made the structures and vibrations, from starts that learned potentials proposed, and r²SCAN+rVV10, optB88-vdW and RPBE are single points on those structures. optB88-vdW is close kin to rev-vdW-DF2, so their agreement shows little. RPBE has no dispersion, so it binds large fragments too weakly, to the slab and to each other. A star marks what is adsorbed. Energies are electronic, with no zero-point energy unless they say so. PET-MAD ran with D3 dispersion. The slab is Mo64, with its lowest 32 atoms held, in a cell of 1.12 nm² by 25 Å, with a dipole correction. Its k-mesh is 2×2 shifted for structures and 3×3 for energies, which are extrapolated from a Gaussian smearing of 0.2 eV. Each energy had a search for lower electronic states. rev-vdW-DF2's also tested for a magnet, and the other methods have spin only where it found one. In a bond or a structure the slab's atoms are marked (s) and the layer's (l), and z is from the slab's highest atom under the layer alone. Atoms count as bonded within 1.22 times the sum of their covalent radii plus 0.1 Å, and hollows of different stacking aren't told apart. Wavenumbers are with the slab held still, so by the reduced mass the stretch of a bond to one of its atoms is too low, by up to about half where that atom is much the lighter. The layer is held still too, so the stretch of a heavy atom's bond to one of its light atoms can be several times too low. The layer's copies are spectators, and whatever the equation names is added to them. Every structure has that same count, which stay whole on the slab but are arranged anew, and its energy is taken against the layer alone, as its own search arranged it, which needn't be the lowest way. What is added can squeeze the spectators into the rest of a small cell, which can cost more than on a wide face at this coverage. Only a metal atom that is added, bare or in a complex, may bond to spectators, and not if one of its ligands is their like. Any other bond to one counts as another species, and so as another step. Whether such a layer would form, or last at a process's temperature, isn't tested here. Each reactant and product is at its lowest found, in a cell of its own with the whole layer.", "the_layer_alone_in_rev-vdW-DF2": {"copies_by_their_bonds": {"P to 2 Mo": 4}}, "search": "The learned potential PET-MAD began 18 scans and 40 guesses with the bonds half made, tried tops in 64 further arrangements of the spectators, and refined the lowest. DFT tried 3 of its lowest paths, and a lower one may exist. Moves between sites, of the spectators too, are taken to be faster than the step.", "known_errors": ["Against 15 barriers of small molecules on Ru, Rh, Ir and NiAl, derived from measurements (three are those of functionals that match molecular beams, one of them RPBE), the mean absolute error was 0.41 eV (46% of the mean size) in rev-vdW-DF2, 0.50 (55%) in r²SCAN+rVV10, 0.35 (39%) in optB88-vdW and 0.16 (18%) in RPBE. On average rev-vdW-DF2 put the 7 from the gas 0.56 eV (77%) too low, the 5 splittings on the surface 0.29 eV (31%) too low and the 3 recombinations 0.28 eV (22%) too high. In rev-vdW-DF2, 29 differences between them of over 0.2 eV (0.87 on average) were 58% off, and 86% had the right sign. So rev-vdW-DF2 missed our pass mark (0.2 eV and 25%, with differences under 50% off and 85% right in sign). RPBE met it. Trends between faces are barely tested. No measured case had a halogen, a precursor or a large ligand, or was on Mo or a silicide.", "That check is of clean faces. Among spectators only two values were checked, water's binding among O on Ru and CO's barrier to burning among O on Rh (with 0.44 of a layer, against the measured 0.5), and the mean absolute error was 0.18 eV (20% of the mean size) in rev-vdW-DF2, 0.33 (37%) in r²SCAN+rVV10, 0.18 (21%) in optB88-vdW and 0.27 (30%) in RPBE. These are too few for a pass.", "A lower arrangement may exist. A fragment that is no step's reactant has seldom had such a start.", "Of 161 random states and tops on covered faces, a search twice as long from another seed found one lower by over 0.1 eV for 29 (18%), by 1.12 eV at most, and only a higher one for 25. It found one for 1 of the 2 that had none.", "In 14 random cases with no spin in the narrower cells, VASP's r²SCAN+rVV10 gave the saddles' heights over their two ends within 0.008 eV of this program's on average (1.0% of their mean size), and 0.04 eV at worst."], "outcome": "The top is a saddle that was converged on DFT's forces, with a negative curvature along its mode. DFT relaxations from its two sides gave the structures before and after it. Those could stop at 0.05 eV/Å, so either may be a shelf and no true minimum.", "top_above_the_reactants_eV": {"covered": {"rev-vdW-DF2": 0.6, "r²SCAN+rVV10": 0.61, "optB88-vdW": 0.7, "RPBE": 0.82, "range": "0.22 eV, 32% of their mean size (0.10 eV without RPBE)"}, "clean": {"rev-vdW-DF2": 0.64, "r²SCAN+rVV10": 0.66, "optB88-vdW": 0.72, "RPBE": 0.87}}, "top_above_the_free_molecule_eV": {"covered": {"rev-vdW-DF2": -1.12, "r²SCAN+rVV10": -1.23, "optB88-vdW": -1.19, "RPBE": 0.55, "range": "1.78 eV, 174% of their mean size (0.11 eV without RPBE)", "signs": "differ, but only by RPBE's"}, "clean": {"rev-vdW-DF2": -0.7, "r²SCAN+rVV10": -0.83, "optB88-vdW": -0.68, "RPBE": 0.5}}, "rise_of_the_top_from_the_clean_face_eV": {"rev-vdW-DF2": -0.42, "r²SCAN+rVV10": -0.4, "optB88-vdW": -0.5, "RPBE": 0.04, "range": "0.54 eV, 159% of their mean size (0.10 eV without RPBE)", "signs": "differ, but only by RPBE's"}, "rates": {"about": "By transition-state theory, at kT/h over the highest in free energy of the top and the two sides, with no tunnelling, diffusion or count of equivalent paths. Where two fragments meet, a constant is per site, and is to be multiplied by both coverages. The adsorbate's atoms vibrate harmonically on a rigid slab, with imaginary modes and those under 50 cm⁻¹ raised to that, which understates the entropy of what is loosely bound. They leave out the layer's own vibrations and the entropy of its arrangements. The products apart have no energy here, so no rise to them is counted.", "°C": [200, 300, 400], "forward": {"rev-vdW-DF2_zero_point_change_to_the_top_eV": -0.16, "rev-vdW-DF2_prefactor_over_the_top_at_300_°C_per_s": "2.9e+12", "log10_rate_constant_per_s": {"rev-vdW-DF2": [7.8, 8.6, 9.2], "r²SCAN+rVV10": [7.7, 8.5, 9.2], "optB88-vdW": [6.7, 7.8, 8.5], "RPBE": [5.4, 6.7, 7.6], "range": [2.4, 1.9, 1.6], "range_without_RPBE": [1.1, 0.8, 0.7]}}, "from_the_gas": {"about": "Of an ideal gas that is trapped at every collision, and then either leaves or takes this step, on 15 sites a nm². It assumes a free way to where the path begins, which may be a ready hole in the layer, so the real chance may be orders of magnitude lower.", "collisions_per_site_and_s_at_10_Pa": [9400.0, 8600.0, 7900.0], "log10_chance_per_collision_if_the_way_in_is_free": {"rev-vdW-DF2": [0.0, 0.0, 0.0], "r²SCAN+rVV10": [0.0, 0.0, 0.0], "optB88-vdW": [0.0, 0.0, 0.0], "RPBE": [-10.3, -9.4, -8.7], "range": [10.3, 9.4, 8.7], "range_without_RPBE": [0.0, 0.0, 0.0]}}}, "in_rev-vdW-DF2": {"apart": {"(CH3)3CNH2*": "N to 1 Mo", "H*": "H to 3 Mo"}, "along_the_path": {"before": {"eV_against_the_top_on_the_structures_mesh": -0.58, "parting_C1–H4_Å": 1.13, "bonded": "N to 1 Mo"}, "top": {"eV_against_the_top_on_the_structures_mesh": 0.0, "parting_C1–H4_Å": 1.56, "bonded": "C to 1 Mo; H to 2 Mo; N to 1 Mo"}, "after": {"eV_against_the_top_on_the_structures_mesh": -0.59, "parting_C1–H4_Å": 2.47, "bonded": "C to 1 Mo; H to 3 Mo; N to 1 Mo"}}, "at_the_top": {"bonds_to_the_slab_Å": {"C1–Mo(s)": [2.38], "H4–Mo(s)": [1.83, 2.11], "N14–Mo(s)": [2.28]}, "own_bonds_Å": {"C1–C5": 1.52, "C5–C6": 1.52, "C5–C10": 1.54, "C5–N14": 1.51}, "bader_charge_e": -0.18, "bader_charges_e": {"C1": -0.23, "C5": 0.32, "C6": 0.0, "C10": 0.01, "N14": -1.03}, "work_function_eV": {"the_layer_alone": 5.43, "with_it": 4.81}, "wavenumbers_cm-1": "1046i 71 93 127 169 208 213 255 299 352 384 414 468 513 531 566 739 771 872 899 932 965 1006 1068 1086 1106 1168 1224 1300 1339 1366 1377 1396 1425 1444 1450 1563 1595 2714 2938 2942 3003 3005 3009 3024 3061 3296 3357", "to_the_nearest_spectators_Å": ["H3–F(l) 2.30", "H7–F(l) 2.35", "H15–F(l) 2.39"], "structure_Å": "C1 0.00 0.00 2.43; H2 0.17 0.94 2.97; H3 -1.09 -0.19 2.45; H4 0.94 0.58 1.33; C5 0.77 -1.12 3.11; C6 2.26 -0.81 3.19; H7 2.82 -1.60 3.72; H8 2.73 -0.74 2.17; H9 2.42 0.14 3.70; C10 0.22 -1.33 4.53; H11 0.36 -0.41 5.13; H12 -0.85 -1.57 4.51; H13 0.76 -2.15 5.04; N14 0.57 -2.41 2.34; H15 1.22 -3.12 2.71; H16 -0.37 -2.77 2.57; Mo(s) -0.28 0.08 0.06; Mo(s) 2.45 0.08 -0.07; Mo(s) 0.60 -2.49 0.06; F(l) -3.38 -0.23 2.34; F(l) 3.59 -3.73 3.12; F(l) 1.08 -5.50 2.50"}}, "doubts": ["The barrier to getting through the layer from the gas has no estimate here, and may be what limits this step."], "run_times": ["a search for a fragment's layers with the learned potential PET-MAD (100 atoms): 1,724 s on 16 vCPUs (AMD EPYC).", "anneals by molecular dynamics, and relaxations with a learned potential, and not DFT (80 atoms): 136 s on one shared H100.", "relaxations with a learned potential, and not DFT (80 atoms): 2 s on one shared H100.", "rev-vdW-DF2 relaxation of a slab in our DFT code, 4 runs (80 atoms): 126 to 213 s each on 16 vCPUs (AMD EPYC).", "rev-vdW-DF2 single point on a slab in our DFT code, with a search for lower electronic states, 4 runs (80 to 96 atoms): 33 to 566 s each on 16 vCPUs (AMD EPYC).", "a search for a fragment's poses with the learned potential PET-MAD (80 atoms): 191 s on 16 vCPUs (AMD EPYC).", "a search for a step's saddles with the learned potential PET-MAD, 2 runs (80 to 96 atoms): 791 to 1,302 s each on 16 vCPUs (AMD EPYC).", "a search for a fragment's poses among spectators with the learned potential PET-MAD (96 atoms): 427 s on 16 vCPUs (AMD EPYC).", "rev-vdW-DF2 search for a saddle and its ends in our DFT code, with the learned potential PET-MAD choosing the steps (96 atoms): 918 s on 16 vCPUs (AMD EPYC).", "r²SCAN+rVV10 single point on a slab in our DFT code, with a search for lower electronic states, 2 runs (80 to 96 atoms): 241 to 265 s each on 16 vCPUs (AMD EPYC).", "optB88-vdW single point on a slab in our DFT code, with a search for lower electronic states, 2 runs (80 to 96 atoms): 75 to 105 s each on 16 vCPUs (AMD EPYC).", "RPBE single point on a slab in our DFT code, with a search for lower electronic states, 2 runs (80 to 96 atoms): 65 to 95 s each on 16 vCPUs (AMD EPYC).", "rev-vdW-DF2 force constants of an adsorbate by finite differences in our DFT code, 3 runs (96 atoms): 749 to 2,099 s each on 16 vCPUs (AMD EPYC, Intel Xeon)."]}